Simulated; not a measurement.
{"formula": "La2CuAlSe5", "space_group": "Cmc2_1", "property": "refractive index and optical absorption", "method": {"name": "r²SCAN by independent particles, moved to HSE06's gap, without excitons, local fields, phonons or spin–orbit coupling", "program": "dft", "known_error": "In our tests on 54 crystals with direct gaps over 1.2 eV, it missed the refractive index measured below the gap by 3% on average, while Abbe numbers were about a quarter too high, and absorption near the edge was often only half the measured."}, "notes": ["r²SCAN misplaces the f levels of La, so the transitions from or to them are unreliable.", "The onsets share the error of HSE06's gap. In our tests on 80 compounds of Cu or Ag, HSE06 missed the measured gap by 0.35 eV on average, and was usually too narrow.", "The remaining notes are on the crystal's structure and ground state.", "r²SCAN puts Cu's and Ag's filled d levels too high, so such a compound's gap is typically 0.6 to 1.1 eV too narrow, and can close."], "caution": "Some of these results are doubtful; see the notes after them.", "values": {"refractive_index_at_long_wavelengths": 2.83, "electronic_permittivity": 8.0, "refractive_index_at_589_nm": 3.25, "refractive_index_at_589_nm_by_polarisation": {"along a": 3.2, "along b": 3.17, "along c": 3.38}, "birefringence_at_long_wavelengths": 0.034, "birefringence_at_589_nm": 0.203, "abbe_number": null, "onset_of_direct_absorption_at_1_per_μm_eV": 1.96, "onset_above_band_gap_eV": 0.42, "onset_of_direct_absorption_at_10_per_μm_eV": 2.75, "direct_absorption_at_589_nm_per_μm": 2.8, "efficiency_of_an_ideal_solar_cell_0.5_μm_thick_by_direct_absorption_percent": 19.8}, "structure": {"cell": {"a": 4.162, "b": 18.023, "c": 11.645}, "sites": [["La", "4a", 0, 0.1131, 0], ["La", "4a", 0, 0.1199, 0.3792], ["Cu", "4a", 0, 0.2519, 0.5667], ["Al", "4a", 0, 0.4049, 0.2119], ["Se", "4a", 0, 0.0419, 0.6315], ["Se", "4a", 0, 0.3035, 0.3511], ["Se", "4a", 0, 0.311, 0.0443], ["Se", "4a", 0, 0.3575, 0.686], ["Se", "4a", 0, 0.4917, 0.3885]], "relaxed_in": "r²SCAN", "starting_structure": "a calculated one from the Alexandria database"}, "ground_state": {"method": "r²SCAN", "program": "dft", "energy_above_hull_meV_per_atom": 29, "magnetic_order": "none"}, "notes_on_the_results": {"notes": ["Every transition is moved up by 0.42 eV, which makes the least direct gap 1.71 eV, as in HSE06. The band gap in HSE06 is 1.54 eV, and without phonons nothing is absorbed between the two.", "The transition across r²SCAN's least direct gap, at Γ, is weak: its Kane energy 2|p|²/m is 0.36 eV, as a mean over polarisations (0.00 along a, 1.1 along b and 0.00 along c). The first transition at that point whose mean Kane energy is 1 eV or more lies 1.35 eV higher.", "Some polarisation reaches 1 per μm at 1.75 eV, and at 1.98 eV all of them do, a spread of 0.23 eV. By axis, it is first reached at 1.98 eV along a, 1.75 eV along b and 1.95 eV along c.", "Up to 9 eV, the mean ε₂, smoothed by 0.1 eV, has a peak of 10 at 5.9 eV.", "Light of 589 nm lies above the direct gap, so the index there is the real part of a complex one, which we haven't tested and which can change fast with the wavelength. The mean index rises by 0.1982 from 656 to 486 nm, for an Abbe number of 11.4, which doesn't count, since the crystal absorbs at or near those wavelengths.", "Sunlight (AM1.5G) offers 27.8 mA/cm² above the band gap of 1.54 eV, of which a film 500 nm thick on a mirror, with no reflection at its front, absorbs 17.6 by direct transitions. With only the radiative loss of a perfect absorber with that gap, a film's efficiency would be 19.8%."]}, "run_times": {"this_property": ["HSE06 single point with band energies (18 atoms, 60 k-points, bands at 2 k-points): 61 s on 32 vCPUs (AMD EPYC).", "r²SCAN single point with independent-particle optics (18 atoms, 40 k-points, 20-point k-mesh for the optics, 252 bands, k·p interpolation between the k-points): 3.6 min on 4 vCPUs (AMD EPYC).", "r²SCAN single point with independent-particle optics (18 atoms, 40 k-points, 1 k-point for the optics, 75 empty bands): 77 s on 4 vCPUs (AMD EPYC).", "Together these used 52 vCPU-minutes."]}}